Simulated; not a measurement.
{"formula": "TlAsS2", "space_group": "P2_1/c", "property": "an insulator's quasiparticle gap, as photoemission measures it", "method": {"name": "a repeat of G₀W₀, starting from the crystal as relaxed in r²SCAN+rVV10", "program": "VASP 6.6.1", "settings": {"start": "r²SCAN"}, "as_run": ["VASP couldn't repeat G₀W₀ from r²SCAN. Its runs for the basis gave no result. GW on this cell needed more memory than we give it."], "the_first_calculation_in_general": "One step of many-body perturbation theory corrects a starting functional's band edges for screened exchange and correlation. Excitons, phonons and spin–orbit coupling, which usually lower absorption edges, are left out. Started from r²SCAN it averaged 0.1 eV above 24 simple solids' measured gaps, and started from HSE06 0.3, scattering by 0.2. From r²SCAN, shallow filled d levels left gaps too narrow, by 1.4 eV in CuCl and 0.5 in ZnO, probably partly because our basis is incomplete. Our DFT code calculates the quasiparticle levels. Our own scripts extrapolate them in plane waves and k-points, interpolate the corrections onto the crystal's denser bands, and for heavy atoms may estimate spin–orbit coupling from its effect in r²SCAN."}, "structure": {"cell": {"a": 6.097, "b": 11.36, "c": 12.3, "beta": 104.65}, "sites": [["Tl", "4e", 0.165, 0.1864, 0.0539], ["Tl", "4e", 0.2677, 0.5572, 0.8992], ["As", "4e", 0.2244, 0.6648, 0.1941], ["As", "4e", 0.4635, 0.0886, 0.8632], ["S", "4e", 0.1874, 0.5577, 0.6497], ["S", "4e", 0.2679, 0.0388, 0.681], ["S", "4e", 0.2788, 0.6851, 0.3754], ["S", "4e", 0.421, 0.2109, 0.3319]], "relaxed_in": "r²SCAN+rVV10", "starting_structure": "a measured one from the Crystallography Open Database"}, "values": {}, "notes_on_the_results": {"notes": ["VASP couldn't repeat G₀W₀ from r²SCAN. Its runs for the basis gave no result. GW on this cell needed more memory than we give it.", "On its main run's k-points VASP gives 2.41 eV and our DFT code 2.41. VASP's figure is set aside, since the two codes' PAW files differ in so small a basis."]}, "run_times": {"this_calculation": ["VASP, G₀W₀@r²SCAN quasiparticle energies with their ground state (32 atoms, 2 k-points, 2,100 bands, 100 eV screening cutoff): 47 min on 60 vCPUs (Intel Xeon).", "VASP, G₀W₀@r²SCAN quasiparticle energies with their ground state, out of memory (32 atoms, 2 k-points, 165 eV screening cutoff): 3.0 min on 60 vCPUs (Intel Xeon).", "Together these used 50 vCPU-hours."]}}